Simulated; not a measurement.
{"formula": "CaCu2S2", "space_group": "P-3m1", "property": "point defect", "of": {"defect": "La on Ca's site"}, "method": {"name": "r²SCAN supercell at one k-point, searched from several starting structures in PBEsol, corrected for its size, and set against HSE06's band edges", "program": "VASP 6.6.1, with our DFT code for the band edges and the permittivity, and pydefect 0.10.1 for the correction", "known_error": "Twenty donors' levels were 0.15 eV from measured ones on average, but the seven deeper than 0.1 eV were 0.4 off and the worst 1.4; formation energies were 0.5 eV off for Schottky and Frenkel pairs, nearly all in halides, and a like calculation of neutral oxygen vacancies was 0.8 eV off."}, "notes": ["Charges from +1 to −3 were calculated, in a supercell of 60 atoms whose images lie 10.1 Å apart. There, at one mean-value k-point, away from Γ, VASP relaxed 23 defect structures with PBEsol, and then, with r²SCAN, the best at each charge that the defect held. A relaxation stops, often at its first step in the second functional, once it is predicted to gain under 4 meV more in the first or 8 meV in the second, and that gain is counted. One that runs out of steps may have up to 50 meV left. The size correction (after Kumagai and Oba) uses a static permittivity of 12.3 to 13.0 by axis.", "Where La has a partly filled d or f shell, its levels are less sure, since r²SCAN misplaces such a shell.", "The remaining notes are on the crystal's structure and ground state.", "r²SCAN puts Cu's and Ag's filled d levels too high, so such a compound's gap is typically 0.6 to 1.1 eV too narrow, and can close."], "caution": "Some of these results are doubtful; see the notes after them.", "values": {"host_band_gap_eV": 2.42, "stable_charges": [1, 0], "further_charges_may_be_stable": true, "transition_levels": [{"charges": "+1/0", "above_valence_band_eV": null, "below_conduction_band_eV": null}], "formation_energy_with_fermi_level_at_valence_band_top_eV": {"+1": -0.13, "0": null, "-1": 5.08, "-2": 8.09}, "formation_energy_with_fermi_level_in_mid_gap_eV": 1.08, "growth_for_these_energies": {"favours_the_defect": "most", "chemical_potentials_from_elements_at_0_K_eV": {"La": -5.49, "Ca": -4.25}, "in_equilibrium_with": ["the phases into which the crystal would decompose, in its place", "elemental Cu", "solid CaS from the Materials Project", "solid Cu₃S₂ (structure by analogy)", "solid LaCuS₂ from our own calculations"]}, "unpaired_electrons": {"+1": 0, "0": 1}}, "structure": {"cell": {"a": 3.894, "c": 6.506}, "sites": [["Ca", "1a", 0, 0, 0], ["Cu", "2d", "1/3", "2/3", 0.3744], ["S", "2d", "1/3", "2/3", 0.7412]], "relaxed_in": "r²SCAN", "starting_structure": "a measured one from the Crystallography Open Database"}, "ground_state": {"method": "r²SCAN", "program": "our DFT code", "energy_above_hull_meV_per_atom": 17, "magnetic_order": "none"}, "notes_on_the_results": {"notes": ["Aligned by the mean electrostatic potential, HSE06's valence-band top lies 0.69 eV below r²SCAN's, and its conduction-band bottom 0.10 eV above r²SCAN's, whose gap is 1.63 eV with the supercell's settings. Unless it is said below, a deep level stays put while those edges move, so its depth changes by that edge's shift.", "It isn't known whether the defect can turn negative.", "At a charge of +1, it has 6 S at 2.85 Å and 6 Cu at 3.31 Å, where Ca had 6 S at 2.81 Å and 6 Cu at 3.31 Å. At a charge of 0 the defect has the localised electron. 30% of its orbital is on one La, with 11% on one Cu nearby. The La's 6 bonds to S, of 2.85 Å, lengthen by between 0.01 and 0.07 Å. Farther out, one Cu at 3.32 Å moves most, by 0.19 Å inwards.", "These energies put the crystal 17 meV per atom above its competing phases of other formulas, which is within the functional's error, so it is taken as level with them, which narrows the chemical potentials' range or fixes them.", "These further numbers aren't settled. The distortion that traps the electron costs 0.32 eV, so that its light would peak at 2.07 eV.", "At a charge of 0 the electron settles on La, whose empty 4f levels r²SCAN puts too low, so that charge's energy and levels aren't settled.", "These numbers aren't settled, and are only for information. With the Fermi level at the valence-band top, the formation energy came out at 2.26 eV at a charge of 0. A localised carrier's energy is from an orbital of the distorted cell without it, and moves with its band edge from r²SCAN to HSE06. Counted from the valence-band top, the runs put the level (+1/0) at 2.39 eV.", "With the Fermi level at the valence-band top, the formation energy is 11.29 eV at a charge of −3. By these runs that charge is never stable, and in a larger cell the defect may not keep it.", "With the Fermi level less than 0.13 eV above the valence-band top its energy is below zero, so it would form until it had pushed the Fermi level back.", "Only the nearest neighbours are listed, so longer bonds may be left out. HSE06 often makes so wide a gap too narrow, by a few tenths of an eV or, in the widest, by over 2 eV, so levels may lie further from one edge or both than is given, and one just inside the true gap may be missed. The edges' error also passes into the formation energies of charged states, and of those with a shallow or localised carrier.", "The remaining notes are on the crystal's structure and ground state.", "Only estimates put some other structures of this formula higher, so one may still be lower. They rest partly on a stored DFT result in our DFT code's r²SCAN+rVV10, shifted by a fit to the scale of our DFT code's r²SCAN, and partly on a structure that a learned potential relaxed, and DFT didn't."]}, "run_times": {"this_property": ["Our DFT code, r²SCAN single point (5 atoms, 144 k-points): 5 s on 4 vCPUs (AMD EPYC).", "Our DFT code, HSE06 single point with band energies (5 atoms, 144 k-points, bands at 2 k-points): 21 s on 16 vCPUs (AMD EPYC).", "Our DFT code, r²SCAN single point with band energies (5 atoms, 243 k-points, bands at 4 k-points): 5 s on 4 vCPUs (AMD EPYC).", "Our DFT code, r²SCAN DFPT Γ-point phonons, permittivity and Born charges with their ground state (5 atoms, 196 k-points, further k-points of its own for the field's response): 46 s on 4 vCPUs (AMD EPYC).", "pydefect, finite-size charge corrections, 30 runs: 2 to 5 s each on 4 vCPUs, summing to 71 s.", "Its runs, timed or not, include those on the perfect crystal, and any on an element, but not those behind its hull of competing phases."]}}